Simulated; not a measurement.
{"formula": "Cs3RbCr2O8", "space_group": "P-3m1", "property": "relaxed structure and formation energy", "method": {"name": "r²SCAN", "program": "dft", "known_error": "On oxides and halides in our tests, it missed measured formation enthalpies by 0.07 eV per atom and volumes by 1% on average. Its competing phases and elements may have used any of our builds. Put on one zero, their energies agreed within 0.13 meV per atom in nine of ten, but about one magnetic run in fifty ended in another state."}, "notes": ["A learned potential took the relaxation's first steps, and DFT finished it. No distortion of lower symmetry was looked for, except any that an order of spins or orbitals brings, so the crystal may be unstable against one.", "The hull is built from a list of measured and predicted phases of these elements, in the same method. Most of those were relaxed by a learned potential and then loosely by DFT, which in a few left the potential's cell as it was.", "In our tests the cohesive energies of 22 transition metals missed by 0.4 eV per atom on average, and a compound carries its elements' errors in proportion.", "A label such as Cs1 counts that element's sites, in the structure's order.", "The formation energy is relative to bcc Cs, bcc Rb, antiferromagnetic bcc Cr and O₂ molecules.", "Our list of phases has no other structure of this formula, so none was compared.", "In a chromate or an alkali metal's vanadate, the gap in r²SCAN can be too wide, as four were by 15 to 23% in our tests."], "structure": {"cell": {"a": 6.377, "c": 8.373}, "sites": [["Cs", "1a", 0, 0, 0], ["Cs", "2d", "1/3", "2/3", 0.3257], ["Rb", "1b", 0, 0, 0.5], ["Cr", "2d", "1/3", "2/3", 0.7823], ["O", "2d", "1/3", "2/3", 0.9761], ["O", "6i", 0.1931, 0.8069, 0.7144]], "relaxed_in": "r²SCAN", "before_relaxation": {"source": "a calculated one from the Alexandria database", "space_group": "P-3m1", "cell": {"a": 6.504, "c": 8.551}, "sites": [["Cs", "1a", 0, 0, 0], ["Cs", "2d", "1/3", "2/3", 0.3154], ["Rb", "1b", 0, 0, 0.5], ["Cr", "2d", "1/3", "2/3", 0.7783], ["O", "2d", "1/3", "2/3", 0.9717], ["O", "6i", 0.1933, 0.8067, 0.7122]]}}, "values": {"formation_energy_eV_per_atom": -2.146, "energy_above_hull_meV_per_atom": 16, "cohesive_energy_eV_per_atom": 4.47, "band_gap_eV": 3.41, "gap_is_direct": false, "least_direct_gap_eV": 3.44, "density_g_per_cm3": 4.03, "volume_Å3_per_atom": 21.06, "magnetic_order": "none", "dimensions_of_bonding": 3, "is_polar": false, "nearest_neighbours_Å": {"Cr–O": 1.62, "Rb–O": 2.79, "Cs–O": 2.93}, "neighbours": {"Cs1": "12 O (6 at 3.20 and 6 at 3.69 Å)", "Cs2": "10 O (1 at 2.93, 6 at 3.22 and 3 at 3.60 Å)", "Rb": "6 O at 2.79 Å [RbO₆ octahedron, angles 83 to 97°]", "Cr": "4 O (1 at 1.62 and 3 at 1.65 Å) [CrO₄ tetrahedron]", "O1": "1 Cr at 1.62 Å and 4 Cs (1 at 2.93 and 3 at 3.69 Å)", "O2": "1 Cr at 1.65 Å, 1 Rb at 2.79 Å and 4 Cs (1 at 3.20, 2 at 3.22 and 1 at 3.60 Å)"}, "shortest_distances_of_other_pairs_Å": {"Cs–Cr": 3.79, "Cs–Rb": 3.96}, "lowest_mixture_of_other_formulas": [{"formula": "Cs2CrO4", "space_group": "Pnma", "share_of_atoms": 0.75, "formation_energy_eV_per_atom": -2.168, "structure_is_from": "the Materials Project"}, {"formula": "Rb2CrO4", "space_group": "Pnma", "share_of_atoms": 0.25, "formation_energy_eV_per_atom": -2.148, "structure_is_from": "the Materials Project"}], "energy_above_that_mixture_meV_per_atom": 16}, "notes_on_the_results": {"notes": ["No moments survive from a start with parallel spins.", "The band gap is indirect, from K to M. The least direct gap lies at K."]}, "run_times": {"relaxation_and_ground_state": ["The learned potential PET-OMat, first guess at the structure, which DFT may not use (14 atoms): 10 s on 4 vCPUs (AMD EPYC).", "r²SCAN single point, 2 runs (14 atoms): 13 s (144 k-points) and 15 s (36 k-points, spin-polarised) on 4 vCPUs (Intel Xeon).", "r²SCAN relaxation (14 atoms, 36 k-points, 6 steps): 18 s on 4 vCPUs (Intel Xeon).", "r²SCAN single point with band energies, 2 runs (14 atoms, 36 k-points): 13 s (bands at 23 k-points) and 18 s (bands at 47 k-points) on 4 vCPUs (Intel Xeon).", "Together these used 5.8 vCPU-minutes."]}}